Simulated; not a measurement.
{"material": "amorphous Si₄₇B₃₄P₁₉ oxide", "nominal_atomic_percent": {"B": 11.62, "O": 65.81, "P": 6.5, "Si": 16.07}, "how_its_cells_were_made": "The learned potential PET-MAD-S 1.6 cooled 6 melts of about 100 atoms (starting temperature 4000 to 4500 K) at 110 to 120 K/ps, with its pressure corrected to DFT's, to 45% of their starting temperature, and then to 300 K in a few ps. VASP, in r²SCAN+rVV10 without spin, then relaxed each glass's atoms and volume at 0 K. Springs kept the hot anions from pairing. So fast a quench leaves more disorder than a real glass has, and the composition may really crystallise or unmix.", "cell": "Number 5 of 6. One cell's values scatter about the glass's.", "atoms_in_the_cell": {"B": 12, "O": 65, "P": 6, "Si": 16}, "structure": {"method": "A learned potential's quench, last relaxed in r²SCAN+rVV10 by our DFT code.", "cubic_cell_side_angstrom": 11.08, "positions_angstrom": {"B": [[2.16, 4.25, 7.65], [6.02, 2.26, 7.59], [4.74, 2.29, 0.95], [8.31, 10.26, 11.06], [2.83, 10.46, 7.43], [1.94, 4.01, 5.25], [5.2, 3.32, 9.7], [10.44, 10.09, 1.55], [8.7, 8.68, 7.43], [2.08, 6.75, 0.87], [7.94, 2.79, 3.43], [4.8, 4.58, 2.07]], "O": [[5.13, 2.85, 8.4], [5.05, 9.09, 9.3], [2.81, 6.7, 10.55], [5.52, 6.26, 5.28], [2.41, 5.73, 1.82], [4.92, 8.94, 0.77], [4.82, 5.45, 1.03], [9.53, 7.79, 4.2], [5.72, 4.57, 9.83], [8.24, 9.93, 3.87], [4.04, 1.22, 3.89], [4.69, 0.97, 1.36], [6.4, 0.93, 7.9], [9.65, 6.86, 1.87], [2.01, 10.05, 8.45], [7.42, 5.36, 6.46], [8.02, 2.9, 10.75], [3.24, 7.37, 8.22], [2.42, 8.04, 1.43], [7.27, 9.43, 10.83], [5.46, 7.46, 3.01], [0.24, 0.07, 1.41], [3.49, 10.23, 2.48], [5.61, 7.58, 7.25], [6.67, 10.95, 5.66], [7.73, 3.77, 4.35], [10.31, 1.98, 0.24], [8.66, 0.79, 6.74], [9.56, 2.14, 8.79], [0.37, 9.13, 10.27], [1.79, 4.6, 4.05], [9.81, 8.78, 8.3], [0.88, 0.63, 10.15], [4.8, 4.98, 3.37], [9.15, 9.27, 6.1], [3.31, 6.75, 4.18], [2.13, 4.79, 6.4], [10.88, 9.17, 2.44], [6.19, 7.06, 10.47], [7.75, 1.45, 3.74], [1.99, 2.93, 7.91], [8.06, 7.48, 7.33], [0.86, 7.06, 8.8], [5.87, 10.75, 3.1], [6.59, 2.83, 6.51], [2.75, 10.12, 11.0], [1.85, 2.66, 5.34], [9.22, 9.95, 0.96], [7.59, 9.85, 7.81], [7.23, 7.97, 5.06], [9.71, 7.04, 10.27], [4.9, 3.22, 1.91], [2.36, 5.08, 8.76], [4.76, 2.49, 10.68], [0.75, 6.94, 3.53], [0.71, 6.6, 0.48], [7.34, 5.15, 0.79], [9.16, 3.34, 6.5], [2.58, 0.56, 6.79], [0.06, 1.49, 6.81], [1.66, 2.13, 1.02], [9.85, 4.68, 0.49], [8.41, 3.13, 2.21], [3.88, 9.67, 7.07], [8.44, 0.31, 10.3]], "P": [[7.36, 0.04, 7.06], [2.3, 6.58, 9.13], [0.61, 1.28, 0.49], [8.52, 8.73, 4.83], [4.86, 6.49, 3.92], [4.44, 0.35, 2.8]], "Si": [[4.5, 8.44, 7.95], [7.1, 0.04, 4.07], [8.43, 3.98, 0.84], [10.55, 7.67, 2.93], [10.67, 8.0, 9.39], [1.54, 10.22, 9.97], [6.01, 5.59, 11.06], [3.39, 9.26, 1.15], [2.09, 6.03, 3.36], [9.08, 1.78, 10.27], [7.7, 3.89, 5.97], [6.79, 6.9, 6.34], [5.89, 8.64, 10.62], [10.26, 6.24, 0.5], [9.68, 2.0, 7.21], [1.64, 1.86, 6.72]]}}, "density": {"method": "The volume that VASP's r²SCAN+rVV10 gave after the learned potential's quench.", "known_error": "It was 4% from the measured density (root mean square) in 45 oxide glasses and dense films.", "g_per_cm3": 2.2}, "thermal_conductivity": {"method": "Calculated by the harmonic theory of Allen and Feldman, in r²SCAN+rVV10 without spin, by our plane-wave PAW DFT code. That relaxed the cell's atoms again at its volume, to 0.003 eV/Å, and found its force constants by perturbation theory, at 500 eV and Γ. They were interpolated to 4×4×4 wavevectors, with the long-ranged forces of the Born charges. A mode's diffusivity sums its couplings to the others by the heat flux, and we gave that sum's delta function a Gaussian's standard deviation of 1.7 meV, which is four spacings of the lower half of the modes. The modes have Bose–Einstein statistics, and the structure is frozen at every temperature. Anharmonicity, the long free paths of sound waves, any electrons' heat and a film's interfaces are left out.", "known_error": "It usually reads low, and it failed its check on films. For about 55 bulk oxide glasses at room temperature, it gave a median 0.8 of the measured value, and 0.65 to 1.1 for eight in ten. About a quarter of those were measured as diffusivities, which we multiplied by our own heat capacities. For 19 oxide and nitride films the median was 0.8 too, but that range was 0.5 to 1.6, and it predicted the changes between one laboratory's films no better than assuming none. In–Zn and In–Ga–Zn oxides read 0.45 to 0.75, and no oxide of Hf or Zr could be checked. Other temperatures are nearly unchecked, and the cold values can be much lower still, as Si₃N₄'s was at 100 K.", "at_300_k_w_per_m_k": 0.825, "along_x_y_and_z_at_300_k_w_per_m_k": [0.699, 0.904, 0.873], "by_temperature_w_per_m_k": {"100 K": 0.421, "150 K": 0.573, "200 K": 0.682, "250 K": 0.763, "300 K": 0.825, "400 K": 0.915, "500 K": 0.975, "600 K": 1.02}}, "dielectric_response": {"method": "Perturbation theory in r²SCAN+rVV10 by our DFT code, on a shifted 2×2×2 mesh, with the ions' part from the harmonic modes at Γ. One soft mode can dominate that part in a cell.", "known_error": "These weren't themselves checked against measurements. In 356 oxide cells both constants were a median 2% above those of a method in VASP, whose static constant erred by about 25% against measured oxides. That one was 1.6 to 1.8 times too high for five of nine films with much La or Zr, and only 0.4 to 0.6 of the four highest measured constants, those of Nb₂O₅, SrTa₂O₆, LaLuO₃ and a bismuth borate.", "electronic_dielectric_constant": 2.2, "static_dielectric_constant": 4.02, "mean_born_charges_e": {"B": 2.38, "O": -1.58, "P": 3.46, "Si": 3.34}}, "run_times": ["r²SCAN+rVV10 relaxation, perturbation theory with a field and Allen–Feldman sums in our DFT code (99 atoms): 356 s on 16 vCPUs (AMD EPYC)."]}